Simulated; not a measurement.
{"formula": "CaN", "space_group": "C2/m", "property": "infrared spectrum", "method": {"name": "r²SCAN, from the harmonic vibrations at Γ and the Born charges, with those charges from Berry phases, and with the electronic permittivity in HSE06", "program": "dft", "known_error": "In our tests of r²SCAN on 200 measured infrared and Raman lines of 41 crystals, half of the frequencies were within 1.6% and nine in ten within 7%, soft ones worst, but no intensity was compared with a measurement; none of those tests was on a magnet."}, "notes": ["In our tests HSE06's electronic permittivity was 5% below the measured one in MnO, and 7 to 25% below PBEsol+U's in four oxides.", "By symmetry, the optical modes are 8Ag + 4Bg, seen in Raman spectra alone; and 3Au + 6Bu, seen in infrared spectra alone.", "Only a few kinds of bond are examined in naming a mode's motion, so it may also stretch others.", "The magnetic order has less symmetry than the atoms, and the modes are averaged over its domains, so any splitting that it causes is left out.", "The lines are at their harmonic, transverse frequencies. Stability away from Γ wasn't calculated. Intensities are areas, averaged over directions and for a mole of the formula as it's written. A relative one has the largest as 100, and is null where symmetry forbids the line. Brackets give the direction of the field that is absorbed. Only the main shares of the kinetic energy are given.", "The remaining notes are on the crystal's structure and ground state.", "r²SCAN can choose the wrong magnetic order, or give one to a crystal that really has none."], "caution": "Some of these results are doubtful; see the notes after them.", "values": {"infrared_active_lines": 9, "strongest_line_cm-1": 344, "its_intensity_km_per_mol": 514, "total_intensity_km_per_mol": 1393, "highest_polar_longitudinal_frequency_cm-1": 523, "lines": [{"frequency_cm-1": 159, "symmetry": "Au (∥ b)", "relative_intensity": 2, "raman_active": false, "kinetic_energy": "Ca 66%, N 34%"}, {"frequency_cm-1": 168, "symmetry": "Ag", "relative_intensity": null, "raman_active": true, "kinetic_energy": "Ca 89%"}, {"frequency_cm-1": 178, "symmetry": "Bg", "relative_intensity": null, "raman_active": true, "kinetic_energy": "Ca 92%"}, {"frequency_cm-1": 180, "symmetry": "Bu (⊥ b)", "relative_intensity": 0, "raman_active": false, "kinetic_energy": "Ca 80%, N 20%"}, {"frequency_cm-1": 184, "symmetry": "Bg", "relative_intensity": null, "raman_active": true, "kinetic_energy": "Ca 95%"}, {"frequency_cm-1": 197, "symmetry": "Ag", "relative_intensity": null, "raman_active": true, "kinetic_energy": "Ca 99%"}, {"frequency_cm-1": 198, "symmetry": "Au (∥ b)", "relative_intensity": 10, "raman_active": false, "kinetic_energy": "N 55%, Ca 45%"}, {"frequency_cm-1": 223, "symmetry": "Bu (⊥ b)", "relative_intensity": 14, "raman_active": false, "kinetic_energy": "N 72%, Ca 28%", "motion": "shifts N₂ groups"}, {"frequency_cm-1": 275, "symmetry": "Ag", "relative_intensity": null, "raman_active": true, "kinetic_energy": "Ca 82%, N 18%"}, {"frequency_cm-1": 288, "symmetry": "Ag", "relative_intensity": null, "raman_active": true, "kinetic_energy": "N 56%, Ca 44%"}, {"frequency_cm-1": 296, "symmetry": "Bu (⊥ b)", "relative_intensity": 2, "raman_active": false, "kinetic_energy": "Ca 91%"}, {"frequency_cm-1": 320, "symmetry": "Bu (⊥ b)", "relative_intensity": 19, "raman_active": false, "kinetic_energy": "N 83%, Ca 17%", "motion": "shifts N₂ groups"}, {"frequency_cm-1": 321, "symmetry": "Bg", "relative_intensity": null, "raman_active": true, "kinetic_energy": "N 99%", "motion": "turns N₂ groups"}, {"frequency_cm-1": 340, "symmetry": "Ag", "relative_intensity": null, "raman_active": true, "kinetic_energy": "Ca 68%, N 32%"}, {"frequency_cm-1": 343, "symmetry": "Bu (⊥ b)", "relative_intensity": 91, "raman_active": false, "kinetic_energy": "N 73%, Ca 27%"}, {"frequency_cm-1": 344, "symmetry": "Au (∥ b)", "relative_intensity": 100, "raman_active": false, "kinetic_energy": "N 85%"}, {"frequency_cm-1": 348, "symmetry": "Ag", "relative_intensity": null, "raman_active": true, "kinetic_energy": "N 84%, Ca 16%"}, {"frequency_cm-1": 349, "symmetry": "Bg", "relative_intensity": null, "raman_active": true, "kinetic_energy": "N 88%"}, {"frequency_cm-1": 459, "symmetry": "Bu (⊥ b)", "relative_intensity": 31, "raman_active": false, "kinetic_energy": "N 91%"}, {"frequency_cm-1": 486, "symmetry": "Ag", "relative_intensity": null, "raman_active": true, "kinetic_energy": "N 98%"}, {"frequency_cm-1": 1498, "symmetry": "Ag", "relative_intensity": null, "raman_active": true, "kinetic_energy": "N 100%", "motion": "stretches N–N"}]}, "structure": {"cell": {"a": 12.659, "b": 3.552, "c": 6.264, "beta": 94.73}, "sites": [["Ca", "4i", 0.1455, 0, 0.4135], ["Ca", "4i", 0.3414, 0, 0.1143], ["N", "4i", 0.2589, 0, 0.7522], ["N", "4i", 0.4761, 0, 0.4093]], "relaxed_in": "r²SCAN", "starting_structure": "a guess, made by putting other elements into another crystal's structure, and relaxing or resizing it with learned potentials"}, "ground_state": {"method": "r²SCAN", "program": "dft", "energy_above_hull_meV_per_atom": 0, "magnetic_order": "antiferromagnetic"}, "notes_on_the_results": {"notes": ["The second strongest line, at 343 cm⁻¹, is 91% as strong as the strongest, so a small error could make them change places.", "The Born charges, as means over directions and each element's atoms, are 2.06 for Ca and −2.06 for N. A line's dipole needn't follow from the mean Born charges, since their principal values run from 1.33 to 2.82 for Ca and from −3.39 to −0.99 for N.", "The remaining notes are on the crystal's structure and ground state.", "Where a spin is spread over several atoms, as here, the gap in r²SCAN was typically about half of HSE06's in our tests."]}, "run_times": {"this_property": ["r²SCAN finite-difference Γ-point phonons with their ground state (16 atoms, 150 k-points, spin-polarised): 6.8 min on 16 vCPUs (AMD EPYC).", "r²SCAN single point with Berry-phase polarisation, 25 runs (16 atoms, 6×6×6 k-mesh, spin-polarised): 15 to 86 s each on 16 vCPUs, summing to 19 min.", "HSE06 single point (16 atoms, 36 k-points, spin-polarised): 28 s on 16 vCPUs (AMD EPYC).", "HSE06 DFPT permittivity and Born charges with their ground state (16 atoms, 36 k-points, further k-points of its own for the field's response, spin-polarised): 13 min on 32 vCPUs (Intel Xeon).", "Together these used 14 vCPU-hours."]}}